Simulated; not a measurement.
{"formula": "AmPN3", "space_group": "C222_1", "property": "electric field gradients and quadrupole couplings", "method": {"name": "r²SCAN", "program": "dft", "known_error": "In our tests on 74 crystals, none a known magnet or with a U, 83 quadrupole couplings lay typically 10% from the measured ones, but small ones can be far off, and in four salts with nearly degenerate d orbitals Fe's Mössbauer splittings were mostly 1.6 to 3 times too large."}, "notes": ["The gradients are for atoms at rest. Vzz is the tensor's principal value of largest size. A coupling is the size of eQVzz/h, for the isotope's tabulated quadrupole moment Q (Stone, IAEA, INDC(NDS)-0833, 2021). A site's number counts its element's sites in the structure's order.", "Spin–orbit coupling is left out, which can move the gradients at and beside Am. In our tests it moved some heavy elements' by next to nothing, and Bi's in Bi₂Se₃ by over half.", "The gradients are those of the magnetic state, whose order, uneven filling of the orbitals or slight distortion can give a site a gradient or an asymmetry that the structure's symmetry forbids. Where it makes a site's atoms differ, the largest is given. An NQR line leaves out the hyperfine field of that order, which would split it.", "The remaining notes are on the crystal's structure and ground state.", "Rough estimates, from structures that learned potentials relaxed, put some other structures of this formula higher, and DFT didn't calculate them.", "Nearly all the compounds of Am from which the hull is built are copies of like elements' compounds, so a missing competing phase is likelier than usual.", "A partly filled 5f shell has several states in r²SCAN, and a calculation can end in one that is up to 0.1 eV per atom above the lowest, with another gap and another ranking of the magnetic orders. In our tests, r²SCAN's volumes for metals with moments on americium ran from 4 to 15% too large. In our tests against measurement, r²SCAN bound trivalent americium too weakly, by about 0.8 eV for each Am atom, and tetravalent by 0.4. So it can make americium divalent where it really isn't.", "The ground state's moments on americium are the spins alone, without the orbital moments that spin–orbit coupling brings. In trivalent americium, the usual kind, the orbital moment cancels the spin, so americium may really have no moment.", "DFT can miss strong correlation in the 5f bands of americium, so the real states at the Fermi level may be quite different.", "r²SCAN can give a metal moments that are too large, or that the real one lacks, and can choose the wrong order."], "caution": "Some of these results are doubtful; see the notes after them.", "values": {"sites": {"Am": {"Vzz_1e21_V_per_m2": null}, "P": {"Vzz_1e21_V_per_m2": 1.71, "asymmetry": 0.0}, "N1": {"Vzz_1e21_V_per_m2": -3.45, "asymmetry": 0.97, "isotope": "14N", "quadrupole_coupling_size_MHz": 1.7, "highest_NQR_line_MHz": 1.69}, "N2": {"Vzz_1e21_V_per_m2": 1.58, "asymmetry": 0.69, "Vzz_axis": "towards a neighbouring P", "isotope": "14N", "quadrupole_coupling_size_MHz": 0.779, "highest_NQR_line_MHz": 0.719}}}, "structure": {"cell": {"a": 5.136, "b": 11.923, "c": 4.312}, "sites": [["Am", "4b", 0, 0.1641, 0.25], ["P", "4b", 0, 0.4195, 0.25], ["N", "4a", 0.6563, 0, 0], ["N", "8c", 0.2225, 0.3337, 0.3645]], "relaxed_in": "r²SCAN", "starting_structure": "a guess, made by putting other elements into another crystal's structure, with its cell estimated from like compounds, by learned potentials and a fit to DFT's volumes"}, "ground_state": {"method": "r²SCAN", "program": "dft", "energy_above_hull_meV_per_atom": 59, "magnetic_order": "ferromagnetic"}, "notes_on_the_results": {"notes": ["In 10²¹ V/m², Vzz comes out as −68.4 (asymmetry 0.36) at Am. That isn't given as a value, since the f shell may be partly filled, and this calculation can't be relied on for which of its orbitals are filled.", "By Löwdin's projections, N1's p orbital along the axis of Vzz holds 1.60 electrons, and the two across it 1.40 each on average; N2's p orbital along the axis of Vzz holds 1.34 electrons, and the two across it 1.43 each on average. These counts move charge from anions to cations, so they compare only between sites with like neighbours, and to about 0.03 electron. In our tests such counts followed large changes of a gradient, but not always those of about 10%.", "At P, a coarser mesh of k-points may change the gradient by up to a quarter, or by 0.04 × 10²¹ V/m² where it is small.", "Where the asymmetry is near 1, Vzz's sign and axis say little.", "The remaining notes are on the crystal's structure and ground state.", "The ground state's bands, in r²SCAN, touch or overlap only slightly, and that functional can close a real gap.", "Spin–orbit coupling takes the ground state's density of states at the Fermi level from 0.11 to 0.09 per eV per atom."]}, "run_times": {"this_property": ["r²SCAN single point with electric field gradients, 2 runs (10 atoms, spin-polarised): 2.0 min (1,408 k-points) and 2.5 min (2,940 k-points) on 16 vCPUs.", "r²SCAN single point (10 atoms, 1,152 k-points, spin-polarised): 2.2 min on 16 vCPUs (Intel Xeon).", "Together these used 1.8 vCPU-hours."]}}